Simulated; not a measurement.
{"formula": "AgAuSe2", "space_group": "P2_1/c", "property": "Mössbauer parameters", "of": {"nucleus": "197Au"}, "method": {"name": "r²SCAN", "program": "dft", "known_error": "Those of linear gold(I) were 11 to 38% too small, and those of square-planar gold(III) up to 1.9 mm/s off, most of all where the measured one is near zero."}, "notes": ["Spin–orbit coupling is left out, which can move the gradients at and beside Au. In our tests it moved some heavy elements' by next to nothing, and Bi's in Bi₂Se₃ by over half.", "The remaining notes are on the crystal's structure and ground state.", "r²SCAN puts Cu's and Ag's filled d levels too high, so such a compound's gap is typically 0.6 to 1.1 eV too narrow, and can close."], "caution": "The crystal's structure or ground state is in some doubt; see the notes after the results.", "structure": {"cell": {"a": 6.399, "b": 4.638, "c": 6.557, "beta": 109.59}, "sites": [["Ag", "2a", 0, 0, 0], ["Au", "2d", 0.5, 0, 0.5], ["Se", "4e", 0.2703, 0.135, 0.738]], "relaxed_in": "r²SCAN", "starting_structure": "a calculated one, made by putting other elements into a structure from the Materials Project or the Crystallography Open Database and relaxing it with the learned potential PET-OMat"}, "values": {"sites": {"Au": {"isomer_shift_mm_per_s": null, "quadrupole_splitting_mm_per_s": 2.27, "Vzz_1e21_V_per_m2": 20.7, "asymmetry": 0.46, "Vzz_axis": "at 89° to its shortest bond (to Se)"}}}, "ground_state": {"method": "r²SCAN", "program": "dft", "energy_above_hull_meV_per_atom": 19, "magnetic_order": "none"}, "notes_on_the_results": {"notes": ["The parameters are for atoms at rest. Velocities are for the γ ray of 77.3 keV. The splitting has the sign of eQVzz, for the ground level's tabulated quadrupole moment Q of +547 mb (Stone, IAEA, INDC(NDS)-0833, 2021).", "At Au the isomer shift comes out as +1.52 mm/s.", "By Löwdin's projections in the DFT code, Au's d orbitals hold 9.50 electrons, and dxy + dx²−y² − (dxz + dyz)/2 − dz² is −0.34, with z along the axis of Vzz. These counts move charge from anions to cations, so they compare only between sites with like neighbours, and to about 0.03 electron. A positive imbalance makes Vzz more positive, but uneven p orbitals, which aren't counted, often outweigh it.", "The isomer shift is against a source in Pt, from the density at the nucleus by a straight line that is fitted to the measured shifts of 12 sites. It misses those by nearly a fifth of their range, so the shift isn't given as a value.", "The remaining notes are on the crystal's structure and ground state.", "The crystal lies 19 meV per atom above another structure of this formula, one from Alexandria in space group C2/m."]}, "run_times": {"this_property": ["r²SCAN single point with electric field gradients (8 atoms, 2,178 k-points): 40 s on 16 vCPUs (Intel Xeon).", "r²SCAN single point with electric field gradients on a coarser k-mesh as a check (8 atoms, 1,008 k-points): 2.0 min on 4 vCPUs (Intel Xeon).", "r²SCAN single point (8 atoms, 504 k-points): 15 s on 16 vCPUs (AMD EPYC).", "Together these used 23 vCPU-minutes."]}}